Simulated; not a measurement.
{"formula": "NbSe2", "space_group": "P-6m2", "property": "orbital make-up of the electronic states", "method": {"name": "r²SCAN+rVV10, with Löwdin's projections of the states", "program": "our DFT code", "known_error": "In our tests on 61 crystals, our DFT code and VASP agreed within 0.05 eV on a centre and 1 point on a share nine times in ten, but another choice of orbitals often changes a share by 10 to 60% of itself, and typically moves a centre by 0.1 eV, or by 0.3 for an early metal's d and 0.7 for a metal's p."}, "notes": ["Our DFT code projects the states on free atoms' orbitals, made orthogonal by Löwdin's method, and our own script averages over energy, so counts and shares are approximate.", "The remaining notes are on the crystal's structure and ground state.", "r²SCAN+rVV10 can give a metal moments that are too large, or that the real one lacks, and can choose the wrong order."], "caution": "The crystal's structure or ground state is in some doubt; see the notes after the results.", "structure": {"cell": {"a": 3.479, "c": 25.652}, "sites": [["Nb", "1a", 0, 0, 0], ["Nb", "1d", "1/3", "2/3", 0.5], ["Nb", "2i", "2/3", "1/3", 0.2521], ["Se", "2g", 0, 0, 0.1877], ["Se", "2g", 0, 0, 0.4351], ["Se", "2h", "1/3", "2/3", 0.3164], ["Se", "2i", "2/3", "1/3", 0.065]], "relaxed_in": "r²SCAN+rVV10", "starting_structure": "a calculated one from the Open Quantum Materials Database"}, "values": {"filled_shells": null, "shares_at_the_fermi_level_percent": null}, "ground_state": {"method": "r²SCAN+rVV10", "program": "our DFT code", "energy_above_hull_meV_per_atom": 25, "magnetic_order": "ferromagnetic", "kind_of_order_is_decided_in_this_method": false}, "notes_on_the_results": {"notes": ["A run for this analysis departs from the ground state's: a moment differs by 0.17 μB. So one of the two isn't converged, or they are in different states. For that reason its figures, which follow, don't count as the crystal's values. Filled states per atom, of the shells that this analysis covers, with their centre, and in brackets their mean energies around the 10% and the 90% mark: Nb 4d, 4.1 electrons at −3.12 eV (−8.35 to −0.57); Se 4p, 4.3 electrons at −3.25 eV (−5.15 to −1.40). Energies are from the Fermi level, and states are counted down to −17 eV. A shell may have gaps between its marks, and a little weight in a distant band can pull either one far out.", "A run for this analysis departs from the ground state's: a moment differs by 0.17 μB. So one of the two isn't converged, or they are in different states. For that reason its figures, which follow, don't count as the crystal's values. States at the Fermi level, per eV and per atom of each element: Nb 4d 1.240 and Se 4p 0.187. So the states there are 73% Nb 4d, 22% Se 4p and 5% in other orbitals. All the states, of both spins, per eV and atom: 0.564 at the Fermi level. Below it they average 0.354 over 0.3 eV and 0.406 over 1.5 eV, and above it 0.647 and 0.419. Within 1.5 eV of the Fermi level, and averaged over about 0.1 eV, that density is highest (0.85) at the lower end of that range. It is lowest (0.22) at +0.75 eV.", "The remaining notes are on the crystal's structure and ground state.", "The crystal's relaxation began in space group Amm2 with 12 atoms in the primitive cell, and ended within 0.03 Å of the higher symmetry of space group P-6m2.", "The crystal lies 25 meV per atom above another structure of this formula, a measured one (COD 1539310) in space group P6_3/mmc.", "The magnetic order is undecided, since the lowest states are too close to rank with confidence."]}, "run_times": {"this_property": ["Our DFT code, r²SCAN+rVV10 single point with density of states, 2 runs (12 atoms, 1,452-point k-mesh for the density of states, spin-polarised): 4.1 min (972 k-points) and 9.7 min (432 k-points) on 16 vCPUs."]}}